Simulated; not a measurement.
{"formula": "Na2AcNpO6", "space_group": "P2_1/c", "property": "Bader charges", "method": {"name": "r²SCAN, with Bader's analysis of the density", "program": "our DFT code", "known_error": "In our tests on over 100 crystals, our DFT code's and VASP's mean charges of an element differed by 0.01 e in the median, and by about 0.3 e at most, in perchlorates, where our DFT code's match a calculation with all the electrons."}, "notes": ["A Bader charge is not an oxidation state: in a salt it's usually smaller, and in an alloy it also counts how the atoms share the space.", "Our own script averages the atoms' charges, and gives any maximum of the density on a bond between two like atoms of a non-metal or metalloid to those atoms.", "The values leave out spin–orbit coupling.", "The remaining notes are on the crystal's structure and ground state.", "Where empty 5f levels set the gap, that in r²SCAN can be far narrower than a hybrid functional's, and we haven't tested it against measurement.", "With spin–orbit coupling a gap in r²SCAN is usually too narrow, so it needn't be nearer the real one than the gap without."], "structure": {"cell": {"a": 5.83, "b": 6.105, "c": 10.24, "beta": 124.34}, "sites": [["Na", "4e", 0.2332, 0.0379, 0.7338], ["Ac", "2a", 0, 0, 0], ["Np", "2d", 0.5, 0, 0.5], ["O", "4e", 0.1635, 0.1573, 0.4571], ["O", "4e", 0.2684, 0.7235, 0.419], ["O", "4e", 0.3939, 0.079, 0.2796]], "relaxed_in": "r²SCAN", "starting_structure": "a calculated one from the Alexandria database"}, "values": {"mean_charges_e": {"Na": 0.88, "Ac": 2.32, "Np": 2.92, "O": -1.17}, "mean_basin_volumes_Å3": {"Na": 8.7, "Ac": 22.6, "Np": 13.2, "O": 16.2}}, "ground_state": {"method": "r²SCAN", "program": "our DFT code", "energy_above_hull_meV_per_atom": 47, "magnetic_order": "none"}, "run_times": {"this_property": ["Our DFT code, r²SCAN single point with Bader charges (20 atoms, 140 k-points): 18 s on 16 vCPUs (Intel Xeon)."]}}